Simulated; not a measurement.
{"formula": "SrPdAuGa2", "space_group": "P4/nmm", "property": "plasma frequency and Fermi velocity", "method": {"name": "r²SCAN", "program": "The DFT code and BoltzTraP2 26.3.1", "known_error": "In our tests on 28 metals, its plasma frequencies missed the measured ones by 13% in the median and were mostly too high, most of all in the magnets Fe and FeSn, at 1.7 and 2.6 times the measured."}, "notes": ["BoltzTraP2 interpolated the bands from 654 irreducible k-points. The sums over the Fermi surface are at 300 K, without spin–orbit coupling. The plasma frequency is Drude's, unscreened. All electrons are taken to have one mean free path λ, which isn't calculated. Correlations that make electrons heavier are left out."], "structure": {"origin_choice": 2, "cell": {"a": 4.509, "c": 10.183}, "sites": [["Sr", "2c", 0.25, 0.25, 0.2506], ["Pd", "2c", 0.25, 0.25, 0.6195], ["Au", "2a", 0.75, 0.25, 0], ["Ga", "2b", 0.75, 0.25, 0.5], ["Ga", "2c", 0.25, 0.25, 0.8653]], "relaxed_in": "r²SCAN", "starting_structure": "a calculated one from the Open Quantum Materials Database"}, "values": {"plasma_frequency_eV": 5.11, "rms_fermi_velocity_1e5_m_per_s": 6.49, "resistivity_times_mean_free_path_1e-16_ohm_m2": 12.9, "lowest_plasma_frequency_eV": 4.27, "highest_plasma_frequency_eV": 5.49, "resistivity_times_mean_free_path_along_best_axis_1e-16_ohm_m2": 10.9, "resistivity_times_mean_free_path_along_worst_axis_1e-16_ohm_m2": 20.0}, "ground_state": {"method": "r²SCAN", "program": "dft", "energy_above_hull_meV_per_atom": 31, "magnetic_order": "none"}, "notes_on_the_results": {"notes": ["The plasma frequency is 5.49 eV in the ab plane and 4.27 along c, with a root mean square of 5.11. On their own k-mesh, these sums have 0.49 states per eV and atom at the Fermi level.", "The resistivity times λ is 10.9 × 10⁻¹⁶ Ω m² in the ab plane and 20.0 along c, with a harmonic mean of 12.9.", "The remaining notes are on the crystal's structure and ground state.", "The crystal lies 31 meV per atom above another structure of this formula, one from OQMD in space group P4/nmm too but with its atoms arranged differently."]}, "run_times": {"this_property": ["r²SCAN single point with band energies (10 atoms, 216 k-points, bands at 50 k-points): 13 s on 4 vCPUs (AMD EPYC).", "r²SCAN single point with band energies, 6 runs (10 atoms, 216 k-points): from 12 s (bands at 252 k-points) to 33 s (bands at 320 k-points) on 16 vCPUs, summing to 2.2 min.", "BoltzTraP2, band interpolation and Boltzmann transport, 4 runs (10 atoms, 8 bands): from 6 s (252 irreducible k-points) to 9 s (654 irreducible k-points) on 4 vCPUs (AMD EPYC), summing to 31 s.", "Together these used 39 vCPU-minutes."]}}